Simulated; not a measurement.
{"material": "amorphous SiO₂/largely crystalline HfO₂ with an oxide layer of 75% Y and 25% Nb", "family": "dipole layers between amorphous silica and largely crystalline hafnia", "design": {"dopant": "Nb", "codopant": "Y", "share": 75}, "added_cations_1e14_per_cm2": {"Nb": 1.81, "Y": 5.44}, "method": "Learned potentials made this structure. NEP89 quenched the two films, and PET-MAD relaxed them, and then, with every mass set to 25 u, melted the middle of the stack at 5000 K, held it at 3200 K for 4.5 ps, cooled it to 1400 K in 9 ps and then to 100 K, and relaxed it. r²SCAN at 500 eV (PAW, Γ point, dipole correction) then relaxed it for up to 12 steps, towards 0.12 eV/Å. Atoms tagged 0 stayed where the potentials put them, and those tagged 2 moved as one body. The undoped stacks' and crystalline oxides' values were calculated beforehand in the DFT code, with the same PAW files. A threshold shift is the vacuum step of a blank, which is the same stack with a layer of HfO₂, less this stack's.", "check_against_measurements": "This method missed its check: for six elements, differences between mean shifts were 0.32 V off, where 0.25 was allowed and predicting no change gives 0.44. That supports a large change's direction, and not its size. The other quantities are unchecked. No measured shift was compared for Nb. Measured with Y alone, in other stacks: −0.14 V for 0.1 nm of its oxide, and −0.22 V for 0.7 nm (Zheng et al., IEEE Transactions on Electron Devices, 2022).", "limits": "There is no silicon channel, gate metal or fixed charge, and the layer was put at the interface by hand. The potentials have no explicit long-range electrostatics. PET-MAD's energies favour large dipoles more than r²SCAN's do, so it probably exaggerates differences between layers. The slab's free faces can set its gap. The melt's height is fixed by an assumed volume for each oxide, which the added thickness mostly repeats.", "note": "This is one small glass. Its step scatters from glass to glass by 0.6 to 1.2 V, depending on the layer, so only the mean of many is a prediction. A state's shares are as the DFT code divides it among the atoms, and another division would give other shares.", "zero_of_the_shifts": "The blank only adds HfO₂ to HfO₂, which should shift nothing, yet its vacuum step lies 0.26 ± 0.05 V from that of the stack with no layer, for an unknown cause. So the zero of these shifts is unsure by about that much, and those from the blank were mostly more negative than the measured ones.", "threshold_shift_of_all_cells_V": {"mean": -0.374, "standard_error": 0.071, "cells": 128, "mean_from_the_stack_with_no_layer": -0.109}, "r2SCAN": {"vacuum_step_hafnia_less_silica_eV": -0.757, "slab_gap_eV": 3.734, "highest_filled_state_shares": {"O": 0.95, "Si": 0.0, "Hf": 0.05, "Nb": 0.0, "Y": 0.0}, "lowest_empty_state_shares": {"O": 0.35, "Si": 0.01, "Hf": 0.06, "Nb": 0.57, "Y": 0.02}, "threshold_shift_V": -1.101, "largest_force_left_eV_per_angstrom": 0.06, "dopants": {"Nb": {"effective_coordination_number": 3.96, "oxygen_bond_angstrom": 1.859, "share_of_its_oxygens_on_Si": 0.33, "share_of_its_oxygens_on_Hf": 0.44}, "Y": {"effective_coordination_number": 4.86, "oxygen_bond_angstrom": 2.248, "share_of_its_oxygens_on_Si": 0.24, "share_of_its_oxygens_on_Hf": 0.57}}, "Si_O_Si_bridges": 45, "oxygens_on_one_Si": 6, "O_O_bonds": 0}, "structure_from_the_learned_potentials": {"cell_angstrom": [10.5, 10.5, 30.0], "elements": "O O Si O Si O O O O O Si Si O O O O O O O Si O O Si O O O O O Si O O O O Si O Si O Si O O Si O O O Si O O O Si O Si Si Si Si Si O O O O O O O O O Si Si Si Si O Si O Si Hf O O O Hf Hf O O O O O O Hf Hf O O O O O O O O O O O O O O O Hf Hf O O Hf Hf O O Hf Hf O O O Hf O O Hf Hf Hf O Hf O O O O O Hf O O Hf Hf O Hf O O O O Hf Hf O O Hf Hf O O Nb O O Y Y O O O O O Y Y Nb O O O Y Y O O", "tags": "0001001101111000001110110011010100000101011001001011111111001111100000001122122121212221211112212222221121111222212211221121211222112111121211121111111111111111111111", "positions_angstrom": [[3.497, 2.172, 6.555], [4.709, 10.22, 8.882], [0.591, 2.062, 8.917], [7.502, 2.59, 9.568], [2.102, 1.363, 6.565], [1.678, 7.81, 5.457], [0.753, 1.927, 10.493], [4.604, 10.395, 13.446], [9.574, 1.588, 8.573], [8.568, 0.579, 10.857], [7.028, 4.04, 10.043], [9.638, 5.123, 11.776], [5.586, 3.844, 10.776], [1.025, 2.388, 5.9], [9.637, 4.157, 6.648], [4.038, 8.484, 6.109], [7.383, 0.137, 8.524], [5.687, 0.768, 6.715], [4.475, 6.399, 11.103], [4.254, 3.412, 9.918], [10.165, 6.228, 10.689], [10.448, 8.305, 9.19], [4.87, 10.048, 10.473], [8.198, 4.606, 11.057], [1.365, 6.654, 7.838], [8.922, 6.267, 8.269], [8.062, 7.68, 10.174], [2.288, 7.302, 10.021], [2.509, 8.99, 6.215], [8.33, 9.034, 12.432], [2.26, 10.498, 5.69], [3.572, 9.467, 11.24], [4.19, 7.248, 8.486], [8.236, 1.189, 9.392], [9.948, 6.637, 5.922], [6.011, 10.142, 7.856], [7.526, 5.428, 6.228], [3.626, 6.376, 9.715], [5.747, 3.474, 6.63], [1.673, 2.02, 12.982], [4.978, 2.168, 7.17], [9.405, 5.913, 13.203], [3.024, 4.716, 14.785], [4.911, 2.234, 8.813], [9.001, 5.64, 6.777], [6.694, 7.055, 12.435], [5.216, 6.1, 6.59], [1.629, 1.094, 8.114], [1.498, 2.819, 11.632], [0.963, 3.523, 8.277], [5.116, 6.577, 12.569], [9.42, 7.091, 9.551], [5.493, 1.076, 12.757], [3.605, 9.216, 12.864], [7.308, 8.194, 11.467], [3.671, 4.811, 9.227], [3.008, 3.065, 10.931], [2.122, 9.214, 13.461], [6.573, 4.87, 8.683], [2.074, 9.091, 7.768], [6.099, 9.076, 10.897], [5.296, 0.959, 11.154], [4.374, 2.867, 20.396], [5.239, 2.578, 13.157], [8.418, 0.149, 12.38], [6.244, 4.941, 7.076], [4.938, 7.596, 7.118], [1.471, 7.997, 8.763], [6.199, 8.6, 7.39], [1.042, 6.544, 6.239], [1.518, 5.007, 5.955], [0.704, 3.779, 6.675], [9.807, 4.364, 20.052], [4.72, 0.044, 20.969], [6.278, 6.523, 22.728], [9.778, 4.0, 22.538], [6.388, 8.88, 20.316], [8.028, 5.408, 23.02], [8.024, 9.287, 24.473], [5.978, 7.358, 18.849], [6.278, 3.998, 22.536], [7.899, 10.403, 20.885], [2.777, 6.522, 22.729], [3.239, 0.604, 18.986], [4.527, 5.408, 23.02], [1.026, 0.16, 23.005], [8.031, 6.848, 24.54], [1.445, 0.468, 16.762], [9.777, 1.279, 22.72], [0.218, 9.172, 15.219], [7.992, 4.945, 20.863], [6.86, 2.476, 19.517], [4.559, 5.406, 20.841], [4.525, 9.288, 24.477], [4.528, 6.847, 24.543], [9.143, 3.064, 18.377], [6.275, 9.251, 22.524], [4.526, 4.034, 24.489], [9.778, 6.525, 22.718], [4.525, 1.592, 24.534], [9.778, 9.254, 22.522], [6.278, 7.997, 24.11], [3.319, 1.303, 16.99], [3.838, 7.026, 17.212], [2.777, 9.248, 22.523], [5.236, 1.265, 19.433], [9.574, 9.608, 20.245], [1.015, 10.19, 20.896], [8.295, 8.129, 19.626], [1.026, 5.408, 23.018], [9.778, 7.996, 24.105], [1.028, 4.034, 24.49], [1.027, 1.591, 24.536], [0.409, 4.076, 11.85], [2.777, 7.997, 24.111], [2.776, 1.275, 22.718], [1.23, 6.795, 15.918], [2.887, 9.62, 20.38], [9.777, 2.741, 24.118], [6.277, 2.741, 24.116], [2.345, 8.179, 19.092], [3.975, 6.764, 19.262], [8.026, 4.034, 24.492], [6.011, 9.974, 18.687], [2.776, 3.998, 22.535], [0.866, 2.837, 19.759], [2.007, 2.926, 17.343], [4.526, 0.159, 23.004], [1.022, 6.847, 24.54], [6.277, 1.275, 22.722], [7.79, 6.369, 18.098], [0.256, 1.896, 17.928], [8.027, 1.592, 24.538], [2.524, 3.824, 20.379], [10.013, 0.184, 18.687], [3.596, 2.058, 15.158], [1.018, 5.145, 20.92], [1.026, 9.287, 24.476], [7.097, 3.221, 17.504], [8.027, 0.162, 23.005], [4.422, 8.162, 20.631], [2.848, 5.095, 18.901], [6.125, 4.121, 20.467], [2.777, 2.741, 24.114], [10.17, 2.096, 15.735], [4.287, 7.786, 13.286], [8.616, 1.972, 14.752], [7.097, 0.802, 13.129], [5.796, 4.013, 15.815], [1.871, 8.72, 16.909], [2.324, 5.16, 16.758], [6.428, 4.88, 18.598], [9.616, 5.801, 18.768], [8.206, 3.549, 14.026], [3.776, 9.821, 16.452], [8.088, 4.83, 16.671], [5.478, 8.545, 16.964], [0.545, 7.536, 14.068], [4.474, 3.623, 14.577], [5.358, 5.335, 13.553], [7.471, 1.672, 16.142], [7.226, 7.281, 16.336], [7.424, 5.526, 14.73], [1.128, 0.578, 14.494], [9.525, 0.708, 13.42], [5.13, 2.104, 17.598]]}, "structure_after_r2SCAN": {"cell_angstrom": [10.5, 10.5, 30.0], "elements": "O O Si O Si O O O O O Si Si O O O O O O O Si O O Si O O O O O Si O O O O Si O Si O Si O O Si O O O Si O O O Si O Si Si Si Si Si O O O O O O O O O Si Si Si Si O Si O Si Hf O O O Hf Hf O O O O O O Hf Hf O O O O O O O O O O O O O O O Hf Hf O O Hf Hf O O Hf Hf O O O Hf O O Hf Hf Hf O Hf O O O O O Hf O O Hf Hf O Hf O O O O Hf Hf O O Hf Hf O O Nb O O Y Y O O O O O Y Y Nb O O O Y Y O O", "tags": "0001001101111000001110110011010100000101011001001011111111001111100000001122122121212221211112212222221121111222212211221121211222112111121211121111111111111111111111", "positions_angstrom": [[3.497, 2.172, 6.555], [4.709, 10.22, 8.882], [0.591, 2.062, 8.917], [7.484, 2.577, 9.561], [2.102, 1.363, 6.565], [1.678, 7.81, 5.457], [0.747, 1.908, 10.485], [4.5, 10.398, 13.422], [9.574, 1.588, 8.573], [8.531, 0.561, 10.848], [7.008, 4.026, 10.034], [9.612, 5.116, 11.738], [5.569, 3.838, 10.766], [1.025, 2.388, 5.9], [9.637, 4.157, 6.648], [4.038, 8.484, 6.109], [7.383, 0.137, 8.524], [5.687, 0.768, 6.715], [4.463, 6.394, 11.067], [4.241, 3.409, 9.906], [10.176, 6.21, 10.655], [10.448, 8.305, 9.19], [4.844, 10.039, 10.47], [8.186, 4.603, 11.014], [1.365, 6.654, 7.838], [8.922, 6.267, 8.269], [8.059, 7.66, 10.202], [2.279, 7.288, 10.01], [2.509, 8.99, 6.215], [8.289, 9.039, 12.442], [2.26, 10.498, 5.69], [3.529, 9.457, 11.198], [4.19, 7.248, 8.486], [8.236, 1.189, 9.392], [9.948, 6.637, 5.922], [6.011, 10.142, 7.856], [7.526, 5.428, 6.228], [3.61, 6.363, 9.694], [5.747, 3.474, 6.63], [1.654, 2.04, 12.959], [4.978, 2.168, 7.17], [9.346, 5.931, 13.124], [2.799, 4.739, 14.652], [4.911, 2.234, 8.813], [9.001, 5.64, 6.777], [6.62, 7.067, 12.445], [5.216, 6.1, 6.59], [1.629, 1.094, 8.114], [1.478, 2.825, 11.612], [0.963, 3.523, 8.277], [5.035, 6.592, 12.553], [9.416, 7.093, 9.55], [5.392, 1.081, 12.747], [3.499, 9.229, 12.828], [7.274, 8.185, 11.476], [3.665, 4.804, 9.195], [2.984, 3.077, 10.903], [2.0, 9.236, 13.369], [6.573, 4.87, 8.683], [2.074, 9.091, 7.768], [6.085, 9.08, 10.884], [5.232, 0.959, 11.141], [3.969, 2.865, 20.256], [5.128, 2.574, 13.155], [8.339, 0.159, 12.374], [6.244, 4.941, 7.076], [4.938, 7.596, 7.118], [1.471, 7.997, 8.763], [6.199, 8.6, 7.39], [1.042, 6.544, 6.239], [1.518, 5.007, 5.955], [0.704, 3.779, 6.675], [9.398, 4.324, 19.987], [4.307, 0.019, 20.859], [5.834, 6.511, 22.606], [9.334, 3.988, 22.416], [5.954, 8.853, 20.22], [7.583, 5.395, 22.898], [7.579, 9.274, 24.352], [5.569, 7.326, 18.77], [5.833, 3.986, 22.414], [7.452, 10.391, 20.751], [2.333, 6.51, 22.608], [2.877, 0.601, 18.891], [4.083, 5.396, 22.898], [0.582, 0.148, 22.884], [7.586, 6.836, 24.418], [1.122, 0.458, 16.703], [9.332, 1.267, 22.598], [-0.004, 9.2, 15.035], [7.557, 4.975, 20.746], [6.496, 2.488, 19.487], [4.086, 5.392, 20.714], [4.08, 9.275, 24.356], [4.083, 6.835, 24.421], [8.781, 3.021, 18.321], [5.83, 9.238, 22.402], [4.081, 4.021, 24.367], [9.333, 6.513, 22.596], [4.081, 1.58, 24.413], [9.333, 9.241, 22.4], [5.834, 7.985, 23.989], [3.008, 1.298, 16.935], [3.449, 7.065, 17.093], [2.333, 9.236, 22.402], [4.898, 1.256, 19.378], [9.142, 9.611, 20.12], [0.581, 10.184, 20.769], [7.884, 8.116, 19.507], [0.582, 5.396, 22.897], [9.333, 7.983, 23.983], [0.584, 4.022, 24.369], [0.582, 1.579, 24.415], [0.379, 4.069, 11.813], [2.333, 7.984, 23.989], [2.332, 1.262, 22.597], [0.918, 6.793, 15.763], [2.457, 9.624, 20.265], [9.333, 2.729, 23.996], [5.832, 2.728, 23.994], [1.925, 8.195, 18.964], [3.541, 6.782, 19.131], [7.581, 4.021, 24.37], [5.602, 9.943, 18.586], [2.331, 3.986, 22.413], [0.515, 2.82, 19.659], [1.702, 2.915, 17.246], [4.081, 0.146, 22.882], [0.578, 6.834, 24.418], [5.832, 1.263, 22.6], [7.407, 6.361, 18.071], [-0.071, 1.88, 17.848], [7.582, 1.579, 24.417], [2.143, 3.861, 20.254], [9.599, 0.176, 18.559], [3.356, 2.069, 15.109], [0.605, 5.136, 20.804], [0.581, 9.274, 24.355], [6.783, 3.191, 17.456], [7.582, 0.149, 22.883], [3.981, 8.158, 20.514], [2.416, 5.126, 18.749], [5.696, 4.14, 20.35], [2.332, 2.728, 23.992], [9.922, 2.16, 15.693], [4.19, 7.802, 13.241], [8.39, 2.021, 14.683], [6.996, 0.789, 13.106], [5.501, 4.013, 15.795], [1.547, 8.703, 16.785], [1.975, 5.141, 16.596], [6.025, 4.856, 18.481], [9.224, 5.77, 18.728], [8.018, 3.602, 13.953], [3.436, 9.833, 16.309], [7.788, 4.814, 16.645], [5.124, 8.543, 16.861], [0.36, 7.561, 13.894], [4.238, 3.613, 14.522], [5.209, 5.346, 13.53], [7.2, 1.714, 16.027], [6.888, 7.263, 16.293], [7.203, 5.536, 14.734], [0.959, 0.594, 14.434], [9.425, 0.799, 13.366], [4.837, 2.051, 17.528]]}, "run_times": ["melt and quench of 2 cells with the learned potential PET-MAD, 64 runs (166 atoms): 2,129 to 5,341 s each on 4 vCPUs (AMD EPYC, Intel Xeon).", "r²SCAN relaxation, 128 runs (166 atoms): 112 to 781 s each on 16 vCPUs (AMD EPYC, Intel Xeon).", "HSE06 single point, 4 runs (166 atoms): 390 to 720 s each on 16 vCPUs (AMD EPYC, Intel Xeon)."]}